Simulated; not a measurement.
{"formula": "IrSn4", "space_group": "P3_121", "property": "surface energy and work function", "of": {"face": "(1 0 -1 1)", "terminations": ["Sn (out of 4 Sn), with Sn at 1.23 Å beneath it as cut", "3 Sn (out of 4 Sn), with Sn at 1.22 Å beneath it as cut"]}, "method": {"name": "r²SCAN on a slab", "program": "dft", "known_error": "In our r²SCAN tests, work functions were 0.2 eV too low on average and up to 0.7 (37 faces of 16 crystals), and five elements' mean surface energies within 21% of measurement; compounds' are untested."}, "notes": ["The surface stress is rough: in our test on one face of a metal, it went from 0.8 to 1.9 N/m with the mesh and the thickness.", "The cut shares one plane's atoms unevenly between the two sides, and a face that ends in a whole plane can have very different values.", "The cut breaks 20.9 Sn–Sn (2.98 to 3.37 Å) and 5.6 Ir–Sn (2.76 to 2.86 Å) bonds per nm², for the two new faces together.", "The slab's two sides differ, so its energy and stress are their means, and any pair of numbers is in the order of the terminations.", "The slab is bare and stoichiometric. A learned potential (PET-OMat) chose its cut and starting positions, from which r²SCAN relaxed it, with its middle held. A reconstruction may have been missed, and no other thickness was tried.", "The values leave out spin–orbit coupling.", "The remaining notes are on the crystal's structure and ground state.", "r²SCAN puts grey tin, the reference for Sn, about 0.1 eV per atom too far below white tin, the metal (against the real difference in Mehl et al., arXiv:2010.07168). So a metal's formation energy can be about 0.1 eV too high for each Sn atom, as our fit to measured intermetallics also finds, with a wide scatter. That changes its energy above the hull only where elemental Sn is a competing phase."], "caution": "Some of these results are doubtful; see the notes after them.", "values": {"mean_surface_energy_J_per_m2": 0.71, "work_function_eV": [4.07, 4.23], "mean_tensile_surface_stress_averaged_over_directions_N_per_m": 1.5, "outer_atoms_move_out_from_slab_middle_A": [{"Sn": -0.56}, {"Sn": {"least": -0.33, "greatest": 0.07}}]}, "structure": {"cell": {"a": 6.848, "c": 8.618}, "sites": [["Ir", "3a", 0.3117, 0, "1/3"], ["Sn", "3b", 0.0842, 0, "5/6"], ["Sn", "3b", 0.629, 0, "5/6"], ["Sn", "6c", 0.234, 0.4951, 0.9345]], "relaxed_in": "r²SCAN", "starting_structure": "a calculated one from the Materials Cloud three-dimensional crystals database, as copied in the data set Massive Atomic Diversity", "slab": {"atoms": 45, "thickness_A": 14.7, "surface_cell": {"a": 6.85, "b": 11.01, "gamma": 71.9}}}, "ground_state": {"method": "r²SCAN", "program": "dft", "energy_above_hull_meV_per_atom": 13, "magnetic_order": "none"}, "notes_on_the_results": {"notes": ["Relaxing moves Sn atoms by up to 1.6 Å, so the values are of a face that has rearranged, and may no longer end as it was cut.", "Another cut of this face gives 0.69 J/m², as the mean of its two sides."]}, "run_times": {"this_property": ["The learned potential PET-OMat, first guess at the structure, which DFT may not use (15 atoms): 7 s on 4 vCPUs (AMD EPYC).", "The learned potential PET-OMat, screening and relaxations of candidate slabs, 3 runs (at most 112 atoms): from 63 s (1 face) to 4.3 min (12 faces) on 16 vCPUs, summing to 6.5 min.", "r²SCAN relaxation in a fixed cell, 7 runs (cell with vacuum): from 7.5 min (30 atoms, 36 k-points, 8 steps) to 56 min (60 atoms, 24 k-points, 9 steps) on 16 vCPUs, summing to 3.1 h.", "r²SCAN single point, 11 runs: from 18 s (15 atoms, 8×8×8 k-mesh) to 9.1 min (60 atoms, 40 k-points, cell with vacuum) on 16 vCPUs, summing to 41 min.", "Together these used 62 vCPU-hours.", "These runs were for 7 cuts of its faces together."]}}